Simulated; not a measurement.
{"formula": "GdBi2O4Cl", "space_group": "P4/mmm", "property": "vacancy", "of": {"defect": "Cl vacancy", "charge": 0}, "method": {"name": "r²SCAN supercell, relaxed in a fixed cell", "program": "dft", "known_error": "In 25 pure metals the vacancy's energy was 0.3 eV from the measured one on average and up to 1.1 eV off, and five vacancies other than O's in compounds with a gap were 0.2 to 1.1 eV too low; no alloy or metallic compound was checked, and of magnetic compounds only two oxides, whose O vacancies were 0.3 and 0.9 eV too high."}, "notes": ["It is in an antiferromagnetic supercell of 80 atoms that repeats every 12.3 Å.", "In the compound the chemical potential of Cl is at most its element's, and wherever it is lower, the vacancy costs less by as much.", "This functional tends to spread electrons that may really be localised, with a distortion and a deep level, and no starting structure was made to localise a single one.", "Only the neutral defect was calculated, though in a crystal with a gap a charged one may cost less.", "The values leave out spin–orbit coupling.", "The remaining notes are on the crystal's structure and ground state.", "The gap in r²SCAN is typically 20 to 30% too narrow, by our tests.", "With spin–orbit coupling a gap in r²SCAN is usually too narrow, so it needn't be nearer the real one than the gap without.", "r²SCAN can choose the wrong magnetic order, or give one to a crystal that really has none."], "values": {"formation_energy_with_its_atom_put_in_its_element_eV": 3.0, "the_same_with_no_atom_moved_eV": 3.11, "element_as": "Cl₂ molecules", "change_of_net_moment_muB": null}, "structure": {"cell": {"a": 3.885, "c": 9.02}, "sites": [["Gd", "1a", 0, 0, 0], ["Bi", "2h", 0.5, 0.5, 0.2787], ["O", "4i", 0, 0.5, 0.157], ["Cl", "1b", 0, 0, 0.5]], "relaxed_in": "r²SCAN", "starting_structure": "a measured one from the Crystallography Open Database"}, "ground_state": {"method": "r²SCAN", "program": "dft", "energy_above_hull_meV_per_atom": 0, "magnetic_order": "antiferromagnetic"}, "notes_on_the_results": {"notes": ["Relaxing moves the nearest atoms: 8 Bi by 0.03 Å outwards; 8 O by under 0.01 Å; 4 Cl by 0.02 Å inwards.", "It has no net moment in this cell, where both spins share an odd number of electrons equally, though a lone vacancy would have at least one unpaired. The crystal's gap in r²SCAN is 1.79 eV, and the vacancy leaves 1.0 electrons in the conduction band or near it. Electrons or holes crowd the band of so small a cell, and an estimate of that, 0.37 eV, has been taken off the energy. Even so, the vacancy's energy can lie 0.5 eV from a lone one's.", "A learned potential (PET-OMat) gave DFT its first guess, and found no other low minimum by pushing the atoms around this vacancy."]}, "run_times": {"this_property": ["The learned potential PET-OMat, relaxations of a supercell with a vacancy (79 atoms, 1 defect position): 69 s on 16 vCPUs (AMD EPYC).", "r²SCAN relaxation in a fixed cell, 2 runs (9 k-points, spin-polarised, 4 steps): 57 s (80 atoms) and 66 s (79 atoms) on 16 vCPUs (AMD EPYC).", "r²SCAN single point, 3 runs (79 atoms, spin-polarised): from 40 s (9 k-points) to 49 s (16 k-points) on 16 vCPUs (AMD EPYC), summing to 2.2 min.", "r²SCAN single point, 2 runs (16 atoms, spin-polarised): 15 s (45 k-points) and 18 s (80 k-points) on 4 vCPUs (AMD EPYC).", "Together these used 88 vCPU-minutes.", "Its runs, timed or not, include those on the perfect crystal, but not any shared ones behind its element's energy."]}}